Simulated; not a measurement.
{"film": "amorphous In–Ga oxide (In:Ga = 1:1)", "defect": "an oxygen vacancy", "method": "Plane-wave PAW DFT in VASP 6.6.1, with the potentials In_d, Ga_d_GW, Zn, O and H, at 450 eV, in a periodic amorphous cell of about 72 metal atoms, made self-consistent at the one k-point (¼, ¼, ¼). Each run begins with a rough one in PBEsol, which in a charged cell gives a BRMIX warning, as it starts from neutral atoms. Every run is a single point at a structure that r²SCAN relaxed in our DFT code, in a cell that a learned potential had quenched. A defect's structure is a minimum from a search about one site. It needn't be the lowest there, nor its charge the stable one. The cell has one defect for about 100 O, and a uniform background cancels any charge. Its O are matched to the perfect film's by the least movement, which also names any vacant site, and a distance from the defect is from the nearest of that site and its H. r²SCAN and LAK are meta-GGAs, and HSE06 is a screened hybrid. A quadrupole coupling, as NMR sees it, is C_Q = eQV_zz/h, where V_zz is the largest principal value in size of the electric field gradient at the nucleus, with the atoms at rest and no spin. η is that tensor's asymmetry, from 0 to 1, and near 1 the sign of C_Q means little. Q is 2.85783 for ²H, −25.58 for ¹⁷O, 772 for ¹¹⁵In, 107 for ⁷¹Ga and 122 for ⁶⁷Zn, in mb (Pyykkö, Mol. Phys. 116, 1328, 2018), the last good to 8%. The cores are frozen, so their polarisation is left out. The atoms described are any H, any hydroxyl's O, the nearest metal to any H on metal and, where electrons are trapped, the nearby metal or pair of metals whose spheres gain most s electrons in r²SCAN. Beside an H, those must also match the metals that hold the electrons in our DFT code. If that leaves no O or no metal, the most changed one is added, which is that within 4 Å whose 1s level the defect moves most, up or down. In, Ga and Zn count as bonded to O within 2.65, 2.35 and 2.5 Å, and to H within 2.45, 2.2 and 2.25, and H to O within 1.3.", "film's_making": "The film is modelled by 8 cubic, periodic and stoichiometric cells of 180 atoms, with no surface and no hydrogen of their own. A learned potential cooled each from a melt, at 10 K/ps from 1,900 to 700 K, at no pressure. r²SCAN relaxed the cells to zero pressure, though a cube keeps a shear stress of about 1 GPa, and aged them: it put a vacancy (neutral, and +2) or a proton at each O, or a hydride beside each metal atom, relaxed, undid that and relaxed again, and kept any form that was over 0.04 eV lower with no O–O or metal–metal bond. A wider search can still find lower ones. A sputtered or ALD film isn't made so, and its structure may differ.", "known_errors": "Against PySCF's r²SCAN with all electrons in 11 small molecules, the gradients at In, Ga and Zn were on average 10 to 12% too small with the usual potentials, and 2 to 4% with semicore ones, which free the next s and p shells. With either they were about 4% too small at O, and 3% too large at H. In four cells of amorphous InGaZnO₄, semicore potentials raised In's by 10%, Ga's by 9% and Zn's by 4%. No value here is corrected for that. In five defects' cells with the usual potentials, a cutoff of 600 eV or four k-points moved an element's in r²SCAN by under 1% on average. No larger cell was tried, and no second code has repeated a film.", "lab_check": "Against seven measured couplings of Zn, Ga and O in crystalline oxides and hydroxides, r²SCAN's median miss was 20%, which misses our bar of 15%, LAK's 20% and HSE06's 18%. r²SCAN's were 20 to 26% too small at three Ga, 43% at the one Zn, and up to 17% too large at three O. With semicore potentials, which we tried afterwards, its median miss was 18%. We found none at In or H, or in a film.", "series": "Quadrupole couplings: oxygen vacancies in amorphous In–Ga oxide (In:Ga = 1:1)", "cell": {"name": "cell 3, site 88", "atoms_with_no_defect": "In36 Ga36 O108", "side_Å": 13.2, "film's_density_g/cm³": 6.02}, "charge": "+2", "metals_about_the_vacant_site_in_the_perfect_film": "In2Ga", "atoms_within_4_Å_of_the_defect_or_described_below,_by_their_numbers_in_this_cell,_xyz_in_Å": "the vacant site: 0.00 0.00 0.00; In 34: -1.88 -0.79 0.60; O 126: 2.02 -0.73 0.95; O 178: -0.28 -2.19 0.86; O 86: -2.12 1.28 -0.23; Ga 50: -0.67 2.45 -0.14; In 2: 1.38 -2.14 -0.57; O 163: 0.38 -1.38 -2.25; O 149: 0.21 2.10 -1.69; O 111: 0.08 2.47 1.53; O 76: -2.05 0.27 2.40; In 8: 0.91 0.54 -3.03; In 33: 1.04 -1.70 2.59; Ga 65: -0.77 1.53 2.87; O 172: -3.02 -0.99 -1.20; O 177: 0.40 0.24 3.59; Ga 61: 3.36 0.43 1.41; O 150: 2.92 2.11 0.74; O 162: 2.88 0.97 -2.14; In 30: -1.74 -2.06 -2.65; O 137: -1.85 -0.09 -3.50; In 32: -3.21 0.95 -2.16", "about_this_form": ["A wider search in r²SCAN has since found a lower form at this site and charge.", "The film doesn't go back once this defect is undone, so its changes include a lasting rearrangement."], "nuclei": [{"nucleus": "¹⁷O of atom 178", "is": "the most changed O within 4 Å", "neighbours_(and_how_many_O_each_metal_has)": "In at 2.14 Å (5 O), In at 2.19 Å (6 O), In at 2.23 Å (6 O), In at 2.26 Å (6 O)", "from_the_defect_Å": 2.36, "in_the_perfect_film": "In at 2.09 Å (6 O), In at 2.10 Å (6 O), In at 2.13 Å (5 O)", "moved_from_there_Å": 0.47, "in_the_perfect_film_in_r²SCAN": {"C_Q_MHz": 4.19, "η": 0.76}, "C_Q_MHz": {"r²SCAN": -2.0, "LAK": -2.0, "HSE06": -2.03}, "η": {"r²SCAN": 0.14, "LAK": 0.17, "HSE06": 0.13}}, {"nucleus": "¹¹⁵In of atom 34", "is": "the most changed metal within 4 Å", "neighbours": "O at 2.09, 2.14, 2.14, 2.18 and 2.24 Å; nearest metal In at 3.05 Å", "from_the_defect_Å": 2.13, "in_the_perfect_film": "O at 2.08, 2.09, 2.13, 2.16 and 2.21 Å; nearest metal In at 3.11 Å", "moved_from_there_Å": 0.36, "in_the_perfect_film_in_r²SCAN": {"C_Q_MHz": -148, "η": 0.58}, "C_Q_MHz": {"r²SCAN": 242, "LAK": 237, "HSE06": 254}, "η": {"r²SCAN": 0.2, "LAK": 0.2, "HSE06": 0.18}}], "other_atoms_within_4_Å": {"columns": "the atom (and its neighbours), its distance from the defect in Å, C_Q in MHz in the perfect film in r²SCAN, the same here in r²SCAN, LAK and HSE06, and η here in r²SCAN", "rows": ["O 126 (In2Ga) 2.35 4.51 5.12 4.70 5.41 0.45", "O 86 (In3Ga, was In2Ga) 2.48 3.87 3.62 3.40 3.78 0.32", "Ga 50 (4 O) 2.54 -12.2 -12.8 -12.8 -13.2 0.63", "In 2 (6 O, was 5 O) 2.61 404 184 182 192 0.81", "O 163 (In4) 2.67 2.03 2.80 2.57 3.03 0.46", "O 149 (InGa2) 2.71 4.37 4.98 4.66 5.19 0.20", "O 111 (InGa2) 2.90 5.30 5.49 5.07 5.76 0.39", "O 76 (InGa2) 3.17 5.76 5.66 5.32 5.83 0.30", "In 8 (5 O) 3.21 260 265 262 278 0.40", "In 33 (6 O) 3.26 -190 206 203 216 0.77", "Ga 65 (4 O) 3.34 11.3 10.3 10.4 10.8 0.72", "O 172 (In4) 3.39 2.46 2.28 2.19 2.33 0.37", "O 177 (In2Ga2, was InGa2) 3.62 5.35 2.10 -1.91 2.24 0.94", "Ga 61 (4 O) 3.67 -3.5 8.1 8.1 8.2 0.42", "O 150 (InGa2) 3.67 6.41 6.81 6.34 7.04 0.12", "O 162 (InGa2) 3.72 5.42 5.33 4.92 5.61 0.44", "In 30 (6 O) 3.78 188 182 180 191 0.62", "O 137 (In3, was In4) 3.96 -2.35 2.97 2.82 3.07 0.93", "In 32 (6 O) 3.98 -102 110 108 115 0.87"]}, "run_times": ["r²SCAN ground state, with core levels and field gradients, in VASP, 2 runs (179 to 180 atoms): 501 to 851 s each on 16 vCPUs (AMD EPYC, Intel Xeon).", "LAK ground state, with core levels and field gradients, in VASP (179 atoms): 827 s on 16 vCPUs (Intel Xeon).", "HSE06 ground state, with core levels and field gradients, in VASP (179 atoms): 2,969 s on 16 vCPUs (AMD EPYC)."]}